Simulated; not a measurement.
{"formula": "Sr2Ga3Si", "space_group": "P-6m2", "property": "relaxed structure and formation energy", "method": {"name": "r²SCAN", "program": "dft", "known_error": "On alloys and other crystals with few anions or none in our tests, it missed measured formation enthalpies by 0.05 eV per atom and volumes by 1.5% on average. Its competing phases and elements may have used one too. Put on one zero, their energies agreed within 0.13 meV per atom in nine of ten, but about one magnetic run in fifty ended in another state."}, "notes": ["A learned potential took the relaxation's first steps, and DFT finished it. No distortion of lower symmetry was looked for, except any that an order of spins or orbitals brings, so the crystal may be unstable against one.", "The hull is built from a list of measured and predicted phases of these elements, in the same method. Most of those were relaxed by a learned potential and then loosely by DFT, which in a few left the potential's cell as it was.", "The states at the Fermi level are averaged over about 0.1 eV.", "A label such as Ga1 counts that element's sites, in the structure's order.", "The formation energy is relative to fcc Sr (ferromagnetic in r²SCAN, unlike the real metal; the moments lower that metal by about 8 meV per Sr atom), α-Ga and diamond Si."], "structure": {"cell": {"a": 4.247, "c": 9.52}, "sites": [["Sr", "2g", 0, 0, 0.2458], ["Ga", "1c", "1/3", "2/3", 0], ["Ga", "1d", "1/3", "2/3", 0.5], ["Ga", "1e", "2/3", "1/3", 0], ["Si", "1f", "2/3", "1/3", 0.5]], "relaxed_in": "r²SCAN", "before_relaxation": {"source": "a calculated one, made by putting other elements into a structure from the Materials Project or the Crystallography Open Database and relaxing it with the learned potential PET-OMat", "space_group": "P-6m2", "cell": {"a": 4.295, "c": 9.539}, "sites": [["Sr", "2g", 0, 0, 0.2493], ["Ga", "1c", "1/3", "2/3", 0], ["Ga", "1d", "1/3", "2/3", 0.5], ["Ga", "1e", "2/3", "1/3", 0], ["Si", "1f", "2/3", "1/3", 0.5]]}}, "values": {"formation_energy_eV_per_atom": -0.574, "energy_above_hull_meV_per_atom": 33, "cohesive_energy_eV_per_atom": 3.37, "band_gap_eV": 0.0, "states_at_fermi_level_per_eV_per_atom": 0.36, "unenhanced_sommerfeld_coefficient_mJ_per_K2_per_mol_of_atoms": 0.86, "density_g_per_cm3": 4.61, "volume_Å3_per_atom": 24.78, "magnetic_order": "none", "dimensions_of_bonding": 3, "is_polar": false, "nearest_neighbours_Å": {"Ga–Ga": 2.45, "Ga–Si": 2.45, "Sr–Ga": 3.39}, "neighbours": {"Sr": "9 Ga (6 at 3.39 and 3 at 3.45 Å) and 3 Si at 3.45 Å", "Ga1": "3 Ga at 2.45 Å and 6 Sr at 3.39 Å", "Ga2": "3 Si at 2.45 Å and 6 Sr at 3.45 Å", "Ga3": "3 Ga at 2.45 Å and 6 Sr at 3.39 Å", "Si": "3 Ga at 2.45 Å and 6 Sr at 3.45 Å"}, "lowest_mixture_of_other_formulas": [{"formula": "Sr3Ga4Si2", "space_group": "C2/m", "share_of_atoms": 0.75, "formation_energy_eV_per_atom": -0.589, "structure_is_from": "Alexandria"}, {"formula": "SrGa2", "space_group": "P6/mmm", "share_of_atoms": 0.25, "formation_energy_eV_per_atom": -0.602, "structure_is_from": "the Materials Project"}], "energy_above_that_mixture_meV_per_atom": 18}, "notes_on_the_results": {"notes": ["The crystal lies 33 meV per atom above another structure of this formula, one from OQMD in space group Fmmm. That structure has a formation energy of −0.607 eV per atom and 24.7 Å³ per atom, and is listed with 12 atoms in its primitive cell. On its own mesh of k-points, that structure's gap is zero in r²SCAN.", "No moments survive from a start with parallel spins."]}, "run_times": {"relaxation_and_ground_state": ["r²SCAN single point, 4 runs (6 atoms): from 11 s (108 k-points, spin-polarised) to 20 s (864 k-points) on 4 vCPUs, summing to 61 s.", "r²SCAN relaxation (6 atoms, 324 k-points, 5 steps): 22 s on 4 vCPUs (AMD EPYC).", "r²SCAN relaxation (6 atoms, 864 k-points, 4 steps): 11 s on 16 vCPUs (AMD EPYC).", "r²SCAN single point with band energies (6 atoms, 324 k-points, bands at 138 k-points): 29 s on 4 vCPUs (Intel Xeon).", "Together these used 10 vCPU-minutes."]}}